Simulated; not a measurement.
{"material": "amorphous SiO₂/largely crystalline HfO₂ with an oxide layer of 75% Po and 25% Ta", "family": "dipole layers between amorphous silica and largely crystalline hafnia", "design": {"dopant": "Po", "codopant": "Ta", "share": 25}, "added_cations_1e14_per_cm2": {"Po": 5.44, "Ta": 1.81}, "method": "Learned potentials made this structure. NEP89 quenched the two films, and PET-MAD relaxed them, and then, with every mass set to 25 u, melted the middle of the stack at 5000 K, held it at 3200 K for 4.5 ps, cooled it to 1400 K in 9 ps and then to 100 K, and relaxed it. r²SCAN at 500 eV (PAW, Γ point, dipole correction) then relaxed it for up to 12 steps, towards 0.12 eV/Å. Atoms tagged 0 stayed where the potentials put them, and those tagged 2 moved as one body. The undoped stacks' and crystalline oxides' values were calculated beforehand in the DFT code, with the same PAW files. A threshold shift is the vacuum step of a blank, which is the same stack with a layer of HfO₂, less this stack's.", "check_against_measurements": "This method missed its check: for six elements, differences between mean shifts were 0.32 V off, where 0.25 was allowed and predicting no change gives 0.44. That supports a large change's direction, and not its size. The other quantities are unchecked. No measured shift was compared for Po.", "limits": "There is no silicon channel, gate metal or fixed charge, and the layer was put at the interface by hand. The potentials have no explicit long-range electrostatics. PET-MAD's energies favour large dipoles more than r²SCAN's do, so it probably exaggerates differences between layers. The slab's free faces can set its gap. The melt's height is fixed by an assumed volume for each oxide, which the added thickness mostly repeats.", "note": "This is one small glass. Its step scatters from glass to glass by 0.6 to 1.2 V, depending on the layer, so only the mean of many is a prediction. A state's shares are as the DFT code divides it among the atoms, and another division would give other shares.", "zero_of_the_shifts": "The blank only adds HfO₂ to HfO₂, which should shift nothing, yet its vacuum step lies 0.26 ± 0.05 V from that of the stack with no layer, for an unknown cause. So the zero of these shifts is unsure by about that much, and those from the blank were mostly more negative than the measured ones.", "threshold_shift_of_all_cells_V": {"mean": -0.857, "standard_error": 0.063, "cells": 126, "mean_from_the_stack_with_no_layer": -0.587}, "r2SCAN": {"vacuum_step_hafnia_less_silica_eV": -1.083, "slab_gap_eV": 3.507, "highest_filled_state_shares": {"Si": 0.02, "O": 0.95, "Hf": 0.01, "Po": 0.02, "Ta": 0.0}, "lowest_empty_state_shares": {"Si": 0.01, "O": 0.45, "Hf": 0.02, "Po": 0.36, "Ta": 0.16}, "threshold_shift_V": 0.462, "largest_force_left_eV_per_angstrom": 0.116, "dopants": {"Po": {"effective_coordination_number": 3.66, "oxygen_bond_angstrom": 2.08, "share_of_its_oxygens_on_Si": 0.52, "share_of_its_oxygens_on_Hf": 0.43}, "Ta": {"effective_coordination_number": 6.06, "oxygen_bond_angstrom": 1.992, "share_of_its_oxygens_on_Si": 0.18, "share_of_its_oxygens_on_Hf": 0.73}}, "Si_O_Si_bridges": 40, "oxygens_on_one_Si": 16, "O_O_bonds": 0}, "structure_from_the_learned_potentials": {"cell_angstrom": [10.5, 10.5, 30.0], "elements": "Si O O Si Si O O O O Si O O O Si O Si O Si O O O O Si O Si Si Si Si O O Si O O O Si Si Si Si O O O O Si O O O Si O O O O O O O O Si O O O O O O O O O Si O Si O Si O Si O O O Hf O O Hf O Hf Hf Hf O O Hf Hf O Hf O O O Hf O Hf O O O O O Hf Hf O O Hf O Hf O O O O O O Hf Hf O O Hf O O O O O Hf O Hf O O O Hf O Hf O O O Hf Hf O O Hf O O O O Po O O O Po O Po O O Ta O O Po O O O O O Ta Po O O O O Po", "tags": "0111101011101010110111000111001100110100100001010011111111011110001000012122112121212112222112111121222122111121111221221211222222122112121121211111111111111111111111111", "positions_angstrom": [[6.169, 8.598, 8.643], [9.581, 2.213, 12.531], [9.662, 3.127, 10.038], [9.244, 1.136, 13.739], [4.89, 6.74, 10.903], [3.147, 6.063, 6.884], [6.161, 6.075, 11.664], [7.966, 6.501, 6.141], [5.411, 7.907, 9.894], [5.902, 3.008, 12.363], [8.523, 7.507, 16.7], [3.481, 0.656, 8.304], [6.094, 4.037, 13.586], [1.668, 5.991, 7.574], [0.413, 7.352, 14.86], [1.436, 3.488, 6.275], [8.471, 1.964, 14.879], [0.815, 4.016, 16.241], [7.749, 8.847, 8.834], [7.978, 7.888, 12.894], [4.644, 3.389, 11.436], [2.073, 8.795, 10.543], [9.06, 3.06, 6.621], [9.16, 4.525, 7.265], [2.323, 1.757, 8.491], [8.727, 2.31, 11.138], [3.769, 8.293, 16.322], [1.017, 7.97, 9.676], [2.502, 4.258, 5.262], [5.231, 5.897, 5.484], [9.223, 8.195, 9.154], [7.434, 5.907, 19.071], [0.892, 1.212, 9.013], [1.892, 6.64, 9.054], [5.148, 0.328, 11.843], [1.832, 7.432, 14.099], [6.396, 6.218, 6.628], [2.937, 8.856, 11.908], [6.425, 4.864, 7.565], [9.197, 1.808, 7.654], [2.203, 4.534, 17.058], [5.918, 7.503, 7.484], [6.14, 3.351, 6.988], [2.119, 2.193, 6.939], [5.834, 2.175, 8.058], [3.039, 2.977, 9.371], [3.899, 4.96, 5.911], [3.627, 10.305, 11.963], [10.445, 3.09, 5.68], [4.702, 3.563, 6.239], [1.778, 6.273, 12.949], [2.082, 4.048, 11.476], [10.09, 7.754, 10.536], [3.117, 7.295, 15.126], [0.736, 9.76, 16.768], [3.442, 4.016, 10.588], [10.118, 5.026, 16.667], [8.891, 0.918, 10.215], [7.493, 2.953, 6.106], [3.95, 7.585, 11.936], [5.309, 0.897, 10.331], [0.145, 8.868, 8.555], [1.327, 4.184, 14.666], [9.209, 6.753, 8.472], [0.376, 6.528, 6.654], [5.028, 0.92, 8.722], [7.252, 2.861, 11.429], [9.854, 1.72, 9.136], [5.696, 10.062, 8.222], [9.309, 6.097, 7.024], [1.32, 4.409, 7.635], [7.332, 9.302, 13.269], [7.426, 10.189, 22.92], [0.47, 2.429, 16.423], [2.172, 2.454, 24.686], [5.676, 3.825, 23.211], [6.301, 1.906, 16.459], [9.176, 6.247, 20.87], [3.928, 6.409, 24.314], [5.611, 6.322, 20.791], [2.175, 3.824, 23.213], [7.464, 2.232, 20.638], [9.175, 9.076, 23.213], [9.2, 1.046, 20.918], [5.678, 5.264, 24.737], [4.558, 0.97, 16.882], [0.426, 7.384, 20.632], [7.424, 7.664, 22.729], [0.428, 6.41, 24.314], [0.423, 7.662, 22.729], [9.175, 7.705, 24.686], [5.711, 0.942, 21.055], [1.936, 9.891, 18.844], [5.677, 0.014, 24.736], [2.187, 4.794, 19.404], [8.426, 10.203, 17.082], [9.117, 3.596, 21.086], [2.318, 0.983, 20.396], [2.172, 7.704, 24.688], [0.247, 0.658, 19.04], [2.175, 9.074, 23.215], [7.427, 6.41, 24.313], [3.92, 7.662, 22.73], [8.89, 5.163, 12.809], [0.426, 1.161, 24.311], [0.425, 10.188, 22.923], [0.529, 2.053, 20.558], [7.429, 0.758, 19.199], [5.327, 7.739, 16.556], [2.669, 8.229, 17.527], [0.422, 2.412, 22.727], [7.316, 8.699, 19.044], [0.42, 6.032, 19.018], [9.191, 4.778, 19.427], [7.399, 7.313, 20.6], [9.175, 0.014, 24.737], [3.919, 2.412, 22.727], [5.589, 4.882, 19.26], [0.427, 4.94, 22.924], [2.176, 0.013, 24.737], [4.752, 1.214, 18.892], [5.673, 2.455, 24.682], [2.032, 8.764, 20.921], [3.845, 7.488, 20.567], [2.178, 5.262, 24.738], [3.926, 1.161, 24.312], [9.173, 2.455, 24.682], [3.926, 4.939, 22.923], [5.673, 7.705, 24.685], [9.176, 3.826, 23.211], [7.632, 3.411, 18.969], [7.426, 1.162, 24.31], [3.925, 10.188, 22.923], [5.783, 8.8, 21.092], [4.01, 9.242, 19.418], [5.675, 9.076, 23.212], [3.96, 2.173, 20.578], [7.421, 2.414, 22.726], [0.426, 3.522, 19.185], [9.12, 10.069, 19.466], [9.177, 5.264, 24.737], [9.128, 8.8, 21.066], [7.426, 4.941, 22.921], [3.871, 6.099, 19.051], [7.212, 5.993, 13.433], [6.067, 9.568, 12.289], [4.03, 5.513, 10.211], [5.838, 9.996, 17.554], [1.542, 0.707, 15.659], [0.049, 0.395, 14.239], [8.202, 1.803, 16.92], [0.16, 8.629, 19.0], [5.4, 4.634, 17.178], [5.752, 10.121, 19.592], [8.303, 0.053, 13.012], [5.528, 1.51, 12.886], [0.587, 4.642, 12.76], [6.956, 9.242, 14.888], [5.751, 3.572, 20.962], [3.858, 3.604, 19.179], [3.772, 2.487, 15.712], [2.023, 8.792, 13.25], [7.058, 8.745, 16.7], [4.019, 4.461, 15.786], [3.88, 9.838, 15.765], [2.182, 3.501, 21.084], [2.618, 0.837, 17.6], [2.156, 6.235, 20.875], [0.111, 7.333, 16.92]]}, "structure_after_r2SCAN": {"cell_angstrom": [10.5, 10.5, 30.0], "elements": "Si O O Si Si O O O O Si O O O Si O Si O Si O O O O Si O Si Si Si Si O O Si O O O Si Si Si Si O O O O Si O O O Si O O O O O O O O Si O O O O O O O O O Si O Si O Si O Si O O O Hf O O Hf O Hf Hf Hf O O Hf Hf O Hf O O O Hf O Hf O O O O O Hf Hf O O Hf O Hf O O O O O O Hf Hf O O Hf O O O O O Hf O Hf O O O Hf O Hf O O O Hf Hf O O Hf O O O O Po O O O Po O Po O O Ta O O Po O O O O O Ta Po O O O O Po", "tags": "0111101011101010110111000111001100110100100001010011111111011110001000012122112121212112222112111121222122111121111221221211222222122112121121211111111111111111111111111", "positions_angstrom": [[6.169, 8.598, 8.643], [9.695, 2.124, 12.485], [9.669, 3.116, 10.051], [9.226, 1.05, 13.658], [4.852, 6.73, 10.876], [3.147, 6.063, 6.884], [6.126, 6.038, 11.61], [7.966, 6.501, 6.141], [5.385, 7.899, 9.874], [5.907, 2.988, 12.368], [8.566, 7.298, 16.512], [3.481, 0.656, 8.304], [5.984, 4.044, 13.59], [1.668, 5.991, 7.574], [0.409, 7.126, 14.702], [1.436, 3.488, 6.275], [8.475, 1.931, 14.766], [0.804, 3.793, 16.038], [7.749, 8.847, 8.834], [7.966, 7.868, 12.678], [4.808, 3.379, 11.265], [2.084, 8.821, 10.495], [9.06, 3.06, 6.621], [9.16, 4.525, 7.265], [2.323, 1.757, 8.491], [8.758, 2.258, 11.151], [3.789, 8.077, 16.085], [1.018, 7.98, 9.656], [2.502, 4.258, 5.262], [5.231, 5.897, 5.484], [9.228, 8.199, 9.142], [7.432, 5.641, 18.841], [0.892, 1.212, 9.013], [1.892, 6.64, 9.054], [5.094, 0.323, 11.836], [1.803, 7.28, 13.923], [6.396, 6.218, 6.628], [2.912, 8.855, 11.881], [6.425, 4.864, 7.565], [9.197, 1.808, 7.654], [2.206, 4.331, 16.809], [5.918, 7.503, 7.484], [6.14, 3.351, 6.988], [2.119, 2.193, 6.939], [5.834, 2.175, 8.058], [3.029, 2.988, 9.344], [3.899, 4.96, 5.911], [3.567, 10.32, 11.987], [10.445, 3.09, 5.68], [4.702, 3.563, 6.239], [1.723, 6.193, 12.715], [2.248, 3.823, 11.631], [10.096, 7.768, 10.523], [3.11, 7.08, 14.908], [0.727, 9.5, 16.566], [3.484, 3.965, 10.59], [10.092, 4.755, 16.515], [8.89, 0.897, 10.189], [7.493, 2.953, 6.106], [3.935, 7.594, 11.916], [5.276, 0.881, 10.329], [0.144, 8.868, 8.529], [1.246, 4.005, 14.436], [9.209, 6.753, 8.472], [0.376, 6.528, 6.654], [5.028, 0.92, 8.722], [7.315, 2.803, 11.538], [9.854, 1.72, 9.136], [5.696, 10.062, 8.222], [9.309, 6.097, 7.024], [1.32, 4.409, 7.635], [7.314, 9.26, 13.133], [7.434, 9.946, 22.671], [0.511, 2.191, 16.201], [2.181, 2.21, 24.437], [5.685, 3.582, 22.961], [6.312, 1.713, 16.302], [9.192, 6.003, 20.603], [3.936, 6.165, 24.064], [5.604, 6.092, 20.542], [2.184, 3.58, 22.964], [7.475, 2.002, 20.399], [9.184, 8.832, 22.964], [9.207, 0.809, 20.674], [5.687, 5.02, 24.488], [4.568, 0.749, 16.657], [0.433, 7.14, 20.401], [7.433, 7.42, 22.48], [0.436, 6.167, 24.064], [0.431, 7.419, 22.48], [9.184, 7.461, 24.437], [5.702, 0.709, 20.836], [1.946, 9.656, 18.614], [5.686, -0.23, 24.487], [2.196, 4.557, 19.149], [8.432, 9.992, 16.903], [9.12, 3.361, 20.821], [2.33, 0.75, 20.144], [2.181, 7.46, 24.439], [0.257, 0.422, 18.806], [2.183, 8.831, 22.965], [7.436, 6.167, 24.063], [3.929, 7.419, 22.481], [8.846, 5.118, 12.682], [0.434, 0.917, 24.062], [0.434, 9.944, 22.674], [0.539, 1.821, 20.32], [7.421, 0.514, 18.99], [5.346, 7.515, 16.307], [2.689, 8.017, 17.292], [0.43, 2.168, 22.478], [7.307, 8.447, 18.788], [0.444, 5.816, 18.759], [9.216, 4.542, 19.149], [7.408, 7.06, 20.362], [9.184, -0.23, 24.487], [3.928, 2.168, 22.478], [5.557, 4.675, 19.003], [0.436, 4.696, 22.674], [2.185, -0.231, 24.488], [4.743, 0.99, 18.666], [5.682, 2.212, 24.433], [2.023, 8.53, 20.663], [3.846, 7.25, 20.326], [2.187, 5.019, 24.489], [3.935, 0.918, 24.062], [9.182, 2.212, 24.433], [3.935, 4.695, 22.674], [5.682, 7.461, 24.436], [9.185, 3.582, 22.962], [7.73, 3.114, 18.66], [7.435, 0.918, 24.06], [3.934, 9.944, 22.674], [5.814, 8.563, 20.848], [4.008, 9.012, 19.208], [5.684, 8.832, 22.963], [3.964, 1.947, 20.336], [7.43, 2.171, 22.477], [0.448, 3.282, 18.94], [9.124, 9.84, 19.23], [9.186, 5.02, 24.487], [9.125, 8.551, 20.809], [7.435, 4.697, 22.672], [3.867, 5.887, 18.789], [7.242, 6.013, 13.312], [6.0, 9.546, 12.233], [3.954, 5.508, 10.232], [5.822, 9.769, 17.346], [1.528, 0.453, 15.451], [-0.078, 0.16, 14.177], [8.191, 1.609, 16.783], [0.154, 8.38, 18.75], [5.428, 4.43, 16.918], [5.747, 9.894, 19.378], [8.215, 0.066, 12.874], [5.449, 1.508, 12.88], [0.584, 4.54, 12.581], [6.987, 9.094, 14.74], [5.779, 3.339, 20.678], [3.861, 3.379, 18.92], [3.773, 2.277, 15.502], [1.961, 8.721, 13.192], [7.081, 8.527, 16.549], [4.059, 4.229, 15.547], [3.899, 9.618, 15.522], [2.194, 3.258, 20.829], [2.622, 0.585, 17.341], [2.165, 5.994, 20.628], [0.131, 7.136, 16.759]]}, "run_times": ["melt and quench of 2 cells with the learned potential PET-MAD, 64 runs (169 atoms): 2,143 to 4,948 s each on 4 vCPUs (AMD EPYC, Intel Xeon).", "r²SCAN relaxation, 128 runs (169 atoms): 543 to 2,041 s each on 16 vCPUs (AMD EPYC, Intel Xeon).", "HSE06 single point, 4 runs (169 atoms): 779 to 1,603 s each on 16 vCPUs (AMD EPYC)."]}